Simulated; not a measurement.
{"formula": "HfZrO4", "space_group": "P4/nbm", "property": "Seebeck coefficient against doping and temperature", "of": {"carriers": "electrons"}, "method": {"name": "Boltzmann equation at a constant relaxation time, on HSE06's bands with spin–orbit coupling, as our own script fitted them to its levels and r²SCAN's", "program": "The DFT code and BoltzTraP2 26.3.1", "known_error": "In our only tests with gaps over 1 eV in r²SCAN, on three oxides and TiCoSb, whose gaps reach 2.2 eV, it fell short of all 14 measured coefficients, typically by a third."}, "notes": ["BoltzTraP2 interpolated the bands from 332 k-points that symmetry leaves distinct, and misses further points near the edges by about 3 meV.", "Each mass is that of one parabolic band with as many electrons and the same conductivity or Seebeck coefficient.", "The values without an axis are for grains of all orientations side by side.", "While one sign of carrier conducts, the coefficient depends on how the relaxation time changes with energy, and not on its length. The second set of values has scattering in proportion to the density of states, which in doped crystals missed measurements by more, nearly always falling short, and sometimes had the wrong sign.", "The highest power factor is sought among the dopings of 10¹⁷ to 10²¹ per cm³ that give the coefficient the carriers' own sign, and leave the Fermi level within 0.5 eV of the gap.", "Doping only moves the Fermi level in the static crystal's bands, which is crude at 10²¹ per cm³. Phonon drag and polarons are left out, and whether the crystal can be so doped or so heated isn't calculated.", "The remaining notes are on the crystal's structure and ground state.", "The gap in r²SCAN is typically 20 to 30% too narrow, by our tests."], "caution": "The crystal's structure or ground state is in some doubt; see the notes after the results.", "values": {"net_doping_per_cm3": [1e+18, 1e+19, 1e+20, 1e+21], "seebeck_coefficient_microvolt_per_K": {"300 K": [-468, -274, -106, -26], "600 K": [-560, -363, -177, -52], "900 K": [-615, -418, -227, -81]}, "seebeck_coefficient_with_scattering_by_density_of_states_microvolt_per_K": {"300 K": [-416, -224, -72, -5], "600 K": [-506, -310, -129, -11], "900 K": [-557, -360, -171, -21]}, "seebeck_coefficient_by_axis_microvolt_per_K": {"a": {"300 K": [-469, -274, -107, -27], "600 K": [-561, -364, -178, -55], "900 K": [-617, -419, -229, -84]}, "c": {"300 K": [-468, -273, -106, -24], "600 K": [-559, -362, -176, -48], "900 K": [-612, -414, -223, -75]}}, "conductivity_over_relaxation_time_1e18_per_ohm_m_s": {"300 K": [0.033, 0.33, 3.2, 24], "600 K": [0.031, 0.31, 3.0, 23], "900 K": [0.029, 0.29, 2.8, 21]}, "conductivity_over_relaxation_time_by_axis_1e18_per_ohm_m_s": {"a": {"300 K": [0.031, 0.31, 3.0, 23], "600 K": [0.029, 0.29, 2.8, 22], "900 K": [0.027, 0.27, 2.6, 21]}, "c": {"300 K": [0.037, 0.37, 3.5, 25], "600 K": [0.035, 0.35, 3.3, 24], "900 K": [0.032, 0.32, 3.1, 22]}}, "fermi_level_above_the_conduction_band_bottom_eV": {"300 K": [-0.08, -0.01, 0.09, 0.37], "600 K": [-0.21, -0.09, 0.06, 0.36], "900 K": [-0.36, -0.18, 0.02, 0.34]}, "conductivity_mass_in_electron_masses": {"300 K": [0.85, 0.86, 0.89, 1.2], "600 K": [0.91, 0.91, 0.94, 1.2], "900 K": [0.98, 0.98, 1.0, 1.3]}, "seebeck_mass_in_electron_masses": {"300 K": [0.82, 0.83, 0.84, 0.87], "600 K": [0.84, 0.84, 0.85, 0.88], "900 K": [0.86, 0.86, 0.87, 0.93]}, "highest_power_factor_over_relaxation_time_1e10_W_per_m_K2_s": {"300 K": 3.7, "600 K": 9.8, "900 K": 17}, "doping_at_that_power_factor_per_cm3": {"300 K": 6e+19, "600 K": 2e+20, "900 K": 3e+20}, "seebeck_coefficient_at_that_power_factor_microvolt_per_K": {"300 K": -137, "600 K": -140, "900 K": -146}, "gap_of_these_bands_eV": 5.5}, "structure": {"origin_choice": 2, "cell": {"a": 5.111, "c": 5.081}, "sites": [["Hf", "2a", 0.25, 0.25, 0], ["Zr", "2d", 0.75, 0.25, 0.5], ["O", "8m", 0.0308, 0.9692, 0.243]], "relaxed_in": "r²SCAN", "starting_structure": "a calculated one from the Alexandria database"}, "ground_state": {"method": "r²SCAN", "program": "dft", "energy_above_hull_meV_per_atom": 49, "magnetic_order": "none"}, "notes_on_the_results": {"notes": ["The bands are r²SCAN's, corrected by a fit to HSE06's own levels at 39 k-points. Near the edges the fit misses a point that is left out of it by about 4 meV, on average.", "The bands have a gap of 5.50 eV, against a gap of 4.40 eV in r²SCAN with spin–orbit coupling.", "Within 0.3 eV of their bottom, the conduction bands have minima at Γ (one valley).", "The remaining notes are on the crystal's structure and ground state.", "Another structure of this formula, one from the Materials Project in space group I4_1md, lies 11 meV per atom below the crystal."]}, "run_times": {"this_property": ["r²SCAN+SOC single point with band energies, 7 runs (12 atoms, 5×5×5 k-mesh): from 8 s (bands at 9 k-points) to 25 s (bands at 78 k-points) on 16 vCPUs, summing to 1.9 min.", "r²SCAN+SOC single point with band energies (12 atoms, 5×5×5 k-mesh, bands at 4 k-points): 19 s on 4 vCPUs (Intel Xeon).", "Gaussian-process model of a hybrid's correction to the bands, 3 runs: 2 to 3 s each on 4 vCPUs (AMD EPYC), summing to 7 s.", "HSE06+SOC single point with band energies, 2 runs (12 atoms, 36 k-points, light settings): 1.8 min (bands at 12 k-points) and 1.9 min (bands at 18 k-points) on 16 vCPUs (Intel Xeon).", "BoltzTraP2, band interpolation and Boltzmann transport (12 atoms, 14 bands, 332 irreducible k-points): 6 s on 4 vCPUs (AMD EPYC).", "BoltzTraP2, band interpolation and search for valleys (12 atoms, 14 bands, 332 irreducible k-points): 3 s on 4 vCPUs (AMD EPYC).", "Together these used 91 vCPU-minutes."]}}